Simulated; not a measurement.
{"formula": "BiTeCl", "space_group": "P6_3mc", "property": "an insulator's quasiparticle gap, as photoemission measures it", "method": {"name": "G₀W₀, starting from the crystal as relaxed in r²SCAN+rVV10", "program": "dft", "settings": {"start": "PBE"}, "as_run": ["G₀W₀ from PBE, by the DFT code, on the structure that r²SCAN+rVV10 relaxed in the DFT code, with the screening's full dependence on frequency and without spin–orbit coupling or phonons."], "by_quantity": ["band gap, least direct gap: G₀W₀ from PBE"], "in_general": "One step of many-body perturbation theory corrects a starting functional's band edges for screened exchange and correlation. Excitons, phonons and spin–orbit coupling, which usually lower absorption edges, are left out. Started from r²SCAN it averaged 0.1 eV above 24 simple solids' measured gaps, and started from HSE06 0.3, scattering by 0.2. From r²SCAN, shallow filled d levels left gaps too narrow, by 1.4 eV in CuCl and 0.5 in ZnO, probably partly because our basis is incomplete. The DFT code calculates the quasiparticle levels. Our own scripts extrapolate them in plane waves and k-points, interpolate the corrections onto the crystal's denser bands, and for heavy atoms may estimate spin–orbit coupling from its effect in r²SCAN.", "caveats": ["One step of GW depends on its start. From PBE it usually leaves gaps too narrow, most with shallow filled d levels, or where it more than doubles PBE's gap."]}, "notes": ["G₀W₀ from PBE, by the DFT code, on the structure that r²SCAN+rVV10 relaxed in the DFT code, with the screening's full dependence on frequency and without spin–orbit coupling or phonons."], "values": {"band_gap_by_G₀W₀_from_PBE_in_eV": 1.94, "least_direct_gap_by_G₀W₀_from_PBE_in_eV": 1.98, "excess_of_the_least_direct_gap_over_the_band_gap_by_G₀W₀_from_PBE_in_eV": 0.04}, "structure": {"cell": {"a": 4.257, "c": 12.628}, "sites": [["Bi", "2b", "1/3", "2/3", 0], ["Te", "2b", "1/3", "2/3", 0.3619], ["Cl", "2a", 0, 0, 0.1324]], "relaxed_in": "r²SCAN+rVV10", "starting_structure": "a calculated one from the Materials Project"}, "notes_on_the_results": {"notes": ["Band gap by G₀W₀: 1.94 eV, indirect, from a point near k = (0.04, 0.03, 0) to Γ. At their nearest, the two edges' k-points lie 0.10 Å⁻¹ apart. The least direct gap is 1.98 eV, at Γ. Here k is in the reciprocal axes of the conventional cell.", "In PBE, G₀W₀'s two edge states lie 1.25 eV apart. With bare exact exchange in place of PBE's exchange and correlation they would lie 6.1 eV apart, so screening takes back 4.1 eV. The quasiparticles' weights Z are 0.75 at the top and 0.78 at the bottom.", "Convergence: 50 k-points, with the screening and the empty bands cut off at 100 eV, give an unconverged 1.81 eV. Extrapolating the mesh, from 32 and 50 points, changes that by +0.03 eV. Extrapolating the basis, by runs with harder PAW files and cutoffs of up to 260 eV on a coarser mesh, and by a remainder that is fitted to higher cutoffs in small cells, changes it by +0.10 eV. The numerical error is about ±0.06 eV, mostly from the basis.", "Spin–orbit coupling narrows r²SCAN's gap by 0.92 eV."], "on_the_method": {"caveats": ["The numerical error is about ±0.06 eV, mostly from the basis."], "uncertainty_of_the_calculation": {"band gap": "0.06 eV"}}}, "run_times": {"this_calculation": ["G₀W₀@PBE quasiparticle energies with their ground state, 6 runs (6 atoms): from 22 s (4 k-points, 488 bands, 100 eV screening cutoff) to 9.2 min (50 k-points, 488 bands, 100 eV screening cutoff) on 4 vCPUs (AMD EPYC), summing to 24 min.", "r²SCAN+rVV10 single point with band energies (6 atoms, 54 k-points, bands at 4 k-points): 6 s on 4 vCPUs (AMD EPYC).", "r²SCAN single point, 2 runs (6 atoms): 6 s (54 k-points) and 10 s (243 k-points) on 4 vCPUs (AMD EPYC).", "r²SCAN single point with band energies, 5 runs (6 atoms, 54 k-points): from 4 s (bands at 3 k-points) to 11 s (bands at 48 k-points) on 4 vCPUs (AMD EPYC), summing to 40 s.", "r²SCAN+SOC single point with band energies (6 atoms, 54 k-points, with a search for the band edges over many further k-points): 7 s on 16 vCPUs (AMD EPYC).", "Together these used 1.7 vCPU-hours."]}}